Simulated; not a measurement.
{"formula": "Ca2Au3Ga5", "space_group": "Cmc2_1", "property": "electric field gradients and quadrupole couplings", "method": {"name": "r²SCAN", "program": "dft", "known_error": "These runs use's own PAW data, which differ from the ground state's."}, "notes": ["The gradients are for atoms at rest. Vzz is the tensor's principal value of largest size. A coupling is the size of eQVzz/h, for the isotope's tabulated quadrupole moment Q (Stone, IAEA, INDC(NDS)-0833, 2021). A site's number counts its element's sites in the structure's order.", "Spin–orbit coupling is left out, which can move the gradients at and beside Au. In our tests it moved some heavy elements' by next to nothing, and Bi's in Bi₂Se₃ by over half."], "caution": "Some of these results are doubtful; see the notes after them.", "structure": {"cell": {"a": 4.453, "b": 25.118, "c": 6.909}, "sites": [["Ca", "4a", 0, 0.0145, 0], ["Ca", "4a", 0, 0.3245, 0.0194], ["Au", "4a", 0, 0.1064, 0.7255], ["Au", "4a", 0, 0.2764, 0.5271], ["Au", "4a", 0, 0.4464, 0.79], ["Ga", "4a", 0, 0.1057, 0.325], ["Ga", "4a", 0, 0.2068, 0.2263], ["Ga", "4a", 0, 0.2066, 0.8231], ["Ga", "4a", 0, 0.3805, 0.4846], ["Ga", "4a", 0, 0.4494, 0.1833]], "relaxed_in": "r²SCAN", "starting_structure": "a calculated one from the Alexandria database"}, "values": {"sites": {"Ca1": {"Vzz_1e21_V_per_m2": 0.48, "asymmetry": 0.31, "isotope": "43Ca", "quadrupole_coupling_size_MHz": 0.478, "highest_NQR_line_MHz": 0.101}, "Ca2": {"Vzz_1e21_V_per_m2": 1.49, "asymmetry": 0.36, "isotope": "43Ca", "quadrupole_coupling_size_MHz": 1.47, "highest_NQR_line_MHz": 0.312}, "Au1": {"Vzz_1e21_V_per_m2": 23.7, "asymmetry": 0.24, "Vzz_axis": "towards a neighbouring Ga", "isotope": "197Au", "quadrupole_coupling_size_MHz": 313, "highest_NQR_line_MHz": 158}, "Au2": {"Vzz_1e21_V_per_m2": -5.06, "asymmetry": 0.03, "Vzz_axis": "along a", "isotope": "197Au", "quadrupole_coupling_size_MHz": 67.0, "highest_NQR_line_MHz": 33.5}, "Au3": {"Vzz_1e21_V_per_m2": 13.4, "asymmetry": 0.07, "Vzz_axis": "towards a neighbouring Ga", "isotope": "197Au", "quadrupole_coupling_size_MHz": 177, "highest_NQR_line_MHz": 88.5}, "Ga1": {"Vzz_1e21_V_per_m2": 9.1, "asymmetry": 0.44, "isotope": "69Ga", "quadrupole_coupling_size_MHz": 37.6, "highest_NQR_line_MHz": 19.4}, "Ga2": {"Vzz_1e21_V_per_m2": -3.43, "asymmetry": 0.79, "isotope": "69Ga", "quadrupole_coupling_size_MHz": 14.2, "highest_NQR_line_MHz": 7.81}, "Ga3": {"Vzz_1e21_V_per_m2": -4.23, "asymmetry": 0.22, "isotope": "69Ga", "quadrupole_coupling_size_MHz": 17.5, "highest_NQR_line_MHz": 8.81}, "Ga4": {"Vzz_1e21_V_per_m2": 5.32, "asymmetry": 0.74, "isotope": "69Ga", "quadrupole_coupling_size_MHz": 22.0, "highest_NQR_line_MHz": 11.9}, "Ga5": {"Vzz_1e21_V_per_m2": 4.58, "asymmetry": 0.42, "isotope": "69Ga", "quadrupole_coupling_size_MHz": 18.9, "highest_NQR_line_MHz": 9.75}}}, "ground_state": {"method": "r²SCAN", "program": "dft", "energy_above_hull_meV_per_atom": 19, "magnetic_order": "none"}, "notes_on_the_results": {"notes": ["At Au2, a coarser mesh of k-points changes the gradient by 5%.", "By Löwdin's projections in the DFT code, Au1's d orbitals hold 9.56 electrons, and dxy + dx²−y² − (dxz + dyz)/2 − dz² is −0.02, with z along the axis of Vzz; Au2's d orbitals hold 9.52 electrons, and dxy + dx²−y² − (dxz + dyz)/2 − dz² is +0.04, with z along the axis of Vzz; Au3's d orbitals hold 9.55 electrons, and dxy + dx²−y² − (dxz + dyz)/2 − dz² is 0.00, with z along the axis of Vzz. These counts move charge from anions to cations, so they compare only between sites with like neighbours, and to about 0.03 electron. A positive imbalance makes Vzz more positive, but uneven p orbitals, which aren't counted, often outweigh it.", "The gradient at Au1, Au2 and Au3 is less sure than the known error says. Those of linear gold(I) were 11 to 38% too small, and those of square-planar gold(III) up to 1.9 mm/s off, most of all where the measured one is near zero.", "At Ca1, Ca2, Ga1, Ga2, Ga3, Ga4 and Ga5, a coarser mesh of k-points may change the gradient by up to a quarter, or by 0.04 × 10²¹ V/m² where it is small.", "The remaining notes are on the crystal's structure and ground state.", "The crystal lies 19 meV per atom above another structure of this formula, one from Alexandria in space group Ibam."]}, "run_times": {"this_property": ["r²SCAN single point with electric field gradients (20 atoms, 560 k-points): 2.0 min on 16 vCPUs (Intel Xeon).", "r²SCAN single point with electric field gradients on a coarser k-mesh as a check (20 atoms, 288 k-points): 3.9 min on 4 vCPUs (Intel Xeon).", "r²SCAN single point (20 atoms, 288 k-points): 56 s on 16 vCPUs (Intel Xeon).", "Together these used 63 vCPU-minutes."]}}